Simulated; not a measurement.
{"material": "amorphous Hf₀.₇Be₀.₃O₁.₇ on 4H-SiC", "family": "amorphous insulators on GaN and silicon carbide", "design": {"channel": "4H-SiC", "host": "Hf", "guest": "Be", "share": 0.3, "nitrogen": 0}, "what": "band alignment of amorphous Hf₀.₇Be₀.₃O₁.₇ on 4H-SiC(0001)", "method": "The line-up is the mean of 10 stacks in r²SCAN, and the insulator's edges are the median of 6 vibrating cells in dielectric-dependent PBE0. All were quenched with the learned potential PET-MAD. The channel's edges are HSE06's, with spin–orbit coupling. The code is our DFT code, but for the channel's lattice and spin–orbit shift and the permittivity, which are VASP's. The interfaces are abrupt, with no interlayer. A stack has a gap if r²SCAN gives it over 0.3 eV at its one k-point. The others are averaged in, and the barriers are unsound if they are the majority. The optical permittivity is from r²SCAN in VASP.", "check_against_measurements": {"summary": "Barriers for holes were compared with 18 photoemission values from three groups, mostly of simple oxides on GaN. A change of insulator within one group's values was 0.63 eV off, against 1.03 eV for predicting no change, but among the metal oxides alone it was hardly better than predicting no change. Barriers for electrons failed the same check (1.6 eV off, no better than no change), and oxynitrides, the interface's own dipole and the other properties are unchecked.", "properties": {"barrier for holes": {"bar": "missed, with an error in a change of 0.63 eV, where 0.5 was allowed and predicting no change gives 1.03", "least_change_taken_as_resolved": "0.65 eV"}}, "failed": {"barrier for electrons": "an error in a change of 1.63 eV, against a bar of 0.50 and 1.60 for predicting no change"}}, "known_limit": "Against 12 measured cases on GaN and SiC, ten of this method's conduction edges were within about 0.8 eV, as often high as low. MgO's was about 3 eV too low, and that of an oxide of Al and Ti 1.5 eV too high. So a change in the barrier for electrons between insulators was no better than predicting none.", "caveats": ["By our own rule, a cell is partly crystallised if its cations' strongest Bragg peak is over half a perfect crystal's. Glassy ones have 0.15 to 0.4 of it, and some lie between.", "The hybrid's gaps of these glasses can miss those of real films by about 2 eV either way. Silica's is 9.9 eV against a measured 8.9 (Afanas'ev and Stesmans, 2000), and MgO's barriers on GaN are 2.3 eV for holes and 0.1 for electrons, against a measured 1.2 and 2.8 (Supardan and colleagues, 2019)."], "against_photoemission": "This very pair wasn't compared. In the check's HfO₂ on 4H-SiC, the insulator's conduction edge over the channel's valence edge is 0.23 eV above one group's measured value, and the barrier for holes is 0.57 eV above one group's measured value. This design may miss by another amount.", "percent_of_stacks_with_a_gap": 100.0, "channel_gap_ev": 3.137, "values": {"electron_barrier_ev": 1.211, "hole_barrier_ev": 2.091, "insulator_gap_ev": 6.44, "density_g_cm3": 7.975, "optical_permittivity": 3.894}, "standard_errors_of_sampling": {"electron_barrier_ev": 0.156, "hole_barrier_ev": 0.081, "insulator_gap_ev": 0.144, "density_g_cm3": 0.113, "optical_permittivity": 0.041}, "partly_crystallised_but_counted_with_the_rest": {"stacks": "0 of 10", "cells_of_the_glass": "0 of 6"}, "definitions": "The barrier for holes is the channel's valence edge less the insulator's, and that for electrons is the insulator's conduction edge less the channel's. By our own rule, the glass's valence edge passes over one filled level for every 20 anions, which in oxides usually puts it 0.2 to 0.7 eV under the highest, and with nitrogen can put it further. Its conduction edge passes over up to as many empty levels that are spread over fewer than ten atoms.", "run_times": ["r²SCAN and HSE06 on the channel's crystal in our DFT code (8 atoms): 8 s on 16 vCPUs (Intel Xeon).", "melt, quench and vibrations of the glass with PET-MAD, 6 runs (108 atoms): 2,581 to 4,138 s each on 4 vCPUs (AMD EPYC).", "r²SCAN relaxation of the glass in our DFT code, 6 runs (108 atoms): 266 to 972 s each on 16 vCPUs (Intel Xeon).", "levels of the glass in our DFT code, once with HSE06 and twice with dielectric-dependent PBE0, 6 runs (108 atoms): 531 to 911 s each on 16 vCPUs (Intel Xeon).", "melt and quench of the insulator on the channel with PET-MAD, 10 runs (280 atoms): 1,259 to 2,090 s each on 16 vCPUs (AMD EPYC).", "r²SCAN relaxation of the stack in our DFT code, 10 runs (376 atoms): 280 to 562 s each on 16 vCPUs (Intel Xeon)."]}